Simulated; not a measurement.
{"material": "amorphous B₀.₉Al₀.₁O₁.₅ on Ge", "family": "amorphous insulators on silicon, germanium and other cubic channels", "design": {"channel": "Ge", "host": "B", "guest": "Al", "share": 0.1, "nitrogen": 0}, "what": "one cell of amorphous B₀.₉Al₀.₁O₁.₅", "formula": "Al5B47O78", "method": "Quenched from the melt with the learned potential PET-MAD, which also gave the vibrations, and relaxed with its cell in r²SCAN (our DFT code). The gap with vibrations is from one snapshot, so its difference from the gap at rest is noisy. A gap is at Γ. It passes over one filled level for every 20 anions, and up to as many empty ones that are spread over fewer than ten atoms. The optical permittivity is from r²SCAN in VASP.", "check_against_measurements": {"summary": "This method failed its check, against internal photoemission from one group on 12 channels and photoemission from seven groups on silicon. Between channels, a change in the insulator's conduction edge over the channel's valence edge was 0.68 eV off (root mean square), where 0.5 was allowed and predicting no change gives 0.70. A change of insulator was 0.69 eV off for electrons, against 0.64, and 0.87 for holes, against 0.92. Without silica, both were about twice as far off as predicting no change. Against internal photoemission, the conduction edges of insulators other than silica lay 0.5 eV too low on silicon, on average, and 0.5 eV too high on germanium. Barriers for holes were 0.7 eV too high on average, and Al₂O₃'s and HfO₂'s on silicon 0.9 to 2.3 eV too high. Nine of the alloy channels weren't compared, SiGe among them. The channel's gap, which the barrier for electrons subtracts, is unchecked, as are the density, the permittivity and the bonds.", "properties": {}}, "caveats": ["By our own rule, a cell is partly crystallised if its cations' strongest Bragg peak is over half a perfect crystal's. Glassy ones have 0.15 to 0.4 of it, and some lie between.", "The hybrid's gaps of these glasses can miss those of real films by about 2 eV either way. Silica's is 9.9 eV against a measured 8.9 (Afanas'ev and Stesmans, 2000)."], "quench_ps": 14.4, "partly_crystallised": false, "density_g_cm3": 1.655, "optical_permittivity_zz": 1.962, "gap_ev": {"r2scan": 5.95, "hse06": 7.053, "dielectric_dependent_pbe0": 10.436, "dielectric_dependent_pbe0_with_vibrations": 9.969}, "cations": {"Al": {"anions_around": 4.0, "median_bond_angstrom": 1.723}, "B": {"anions_around": 3.0, "median_bond_angstrom": 1.367}}, "largest_force_left_ev_angstrom": 0.055, "structure_from_learned_potential": {"lattice_angstrom": [[12.302, 0.0, 0.0], [0.0, 12.302, 0.0], [0.0, 0.0, 12.302]], "sites_fractional": [["B", 0.5257, 0.7774, 0.0653], ["B", 0.096, 0.6028, 0.8545], ["B", 0.8197, 0.2448, 0.9403], ["O", 0.378, 0.0874, 0.7703], ["O", 0.6622, 0.1695, 0.3758], ["B", 0.4051, 0.8327, 0.9162], ["Al", 0.1195, 0.3723, 0.0967], ["O", 0.9997, 0.1433, 0.2984], ["B", 0.3026, 0.6917, 0.3312], ["O", 0.9758, 0.3907, 0.4914], ["O", 0.4588, 0.0848, 0.2497], ["B", 0.3669, 0.0238, 0.2712], ["O", 0.6662, 0.0204, 0.9654], ["O", 0.3347, 0.429, 0.8808], ["B", 0.0135, 0.5717, 0.1569], ["O", 0.0099, 0.9181, 0.0856], ["B", 0.7058, 0.7046, 0.0522], ["O", 0.297, 0.8041, 0.9191], ["O", 0.7004, 0.3125, 0.708], ["O", 0.8682, 0.8116, 0.4367], ["O", 0.0406, 0.23, 0.8119], ["O", 0.8774, 0.3247, 0.6429], ["B", 0.2498, 0.7044, 0.9144], ["B", 0.6672, 0.2273, 0.2815], ["B", 0.0396, 0.8588, 0.6582], ["O", 0.963, 0.7858, 0.6816], ["O", 0.4133, 0.2653, 0.8393], ["B", 0.6191, 0.734, 0.4115], ["O", 0.9627, 0.9673, 0.3618], ["B", 0.8086, 0.5508, 0.1447], ["O", 0.2222, 0.2771, 0.8302], ["O", 0.8075, 0.9917, 0.4652], ["B", 0.2413, 0.0709, 0.1248], ["O", 0.6755, 0.0944, 0.5524], ["O", 0.0923, 0.322, 0.97], ["O", 0.1396, 0.6978, 0.898], ["B", 0.2687, 0.5164, 0.8821], ["O", 0.0619, 0.2822, 0.6254], ["O", 0.7893, 0.6365, 0.077], ["O", 0.1981, 0.6771, 0.281], ["O", 0.7378, 0.2724, 0.521], ["O", 0.8039, 0.1392, 0.9099], ["B", 0.3351, 0.7074, 0.5406], ["B", 0.9717, 0.3318, 0.5845], ["O", 0.842, 0.9924, 0.0354], ["O", 0.3792, 0.9301, 0.3243], ["B", 0.9963, 0.0712, 0.3835], ["B", 0.6918, 0.1803, 0.4815], ["B", 0.8076, 0.5881, 0.5433], ["B", 0.1308, 0.7304, 0.2], ["Al", 0.4727, 0.8352, 0.276], ["Al", 0.136, 0.6295, 0.4109], ["B", 0.3748, 0.9775, 0.779], ["O", 0.1628, 0.5125, 0.8468], ["O", 0.018, 0.9365, 0.579], ["O", 0.4138, 0.2553, 0.1635], ["O", 0.7786, 0.6951, 0.8196], ["O", 0.1859, 0.9929, 0.0684], ["O", 0.6888, 0.4772, 0.8064], ["O", 0.6634, 0.4444, 0.3518], ["B", 0.9593, 0.2141, 0.0831], ["O", 0.7666, 0.8859, 0.8199], ["O", 0.1648, 0.8255, 0.1599], ["B", 0.3088, 0.255, 0.1288], ["B", 0.8829, 0.9206, 0.4254], ["O", 0.0185, 0.2774, 0.1641], ["O", 0.7301, 0.4807, 0.176], ["O", 0.9922, 0.1099, 0.0735], ["B", 0.0515, 0.204, 0.7053], ["B", 0.1192, 0.9127, 0.1045], ["O", 0.0731, 0.3227, 0.339], ["B", 0.1191, 0.2813, 0.8732], ["B", 0.7386, 0.0041, 0.5516], ["O", 0.6304, 0.0151, 0.7732], ["O", 0.5275, 0.1272, 0.8905], ["O", 0.1404, 0.8617, 0.7068], ["O", 0.6213, 0.7362, 0.5249], ["O", 0.8785, 0.2678, 0.0339], ["B", 0.676, 0.5396, 0.4058], ["O", 0.7276, 0.7888, 0.9805], ["B", 0.772, 0.0504, 0.9718], ["O", 0.5887, 0.819, 0.3533], ["B", 0.3201, 0.3233, 0.8499], ["B", 0.4848, 0.1819, 0.2046], ["O", 0.9943, 0.5987, 0.817], ["B", 0.9479, 0.0081, 0.0626], ["B", 0.6061, 0.0521, 0.8764], ["O", 0.7438, 0.9347, 0.6381], ["O", 0.487, 0.7737, 0.9603], ["B", 0.7117, 0.9459, 0.7435], ["O", 0.5914, 0.2142, 0.2028], ["O", 0.2655, 0.056, 0.2332], ["B", 0.7699, 0.3025, 0.6235], ["Al", 0.6941, 0.5985, 0.7423], ["O", 0.5762, 0.6545, 0.6916], ["B", 0.2442, 0.8485, 0.6728], ["O", 0.4293, 0.9265, 0.8618], ["B", 0.7553, 0.7917, 0.8761], ["O", 0.2472, 0.343, 0.1435], ["O", 0.9122, 0.5325, 0.1809], ["O", 0.3954, 0.7132, 0.2908], ["O", 0.4392, 0.6835, 0.5543], ["B", 0.7215, 0.3732, 0.8015], ["O", 0.3123, 0.6126, 0.9179], ["O", 0.2678, 0.1643, 0.0726], ["B", 0.0322, 0.0462, 0.5803], ["O", 0.4866, 0.8485, 0.1367], ["O", 0.0919, 0.5074, 0.1192], ["O", 0.0434, 0.7267, 0.4418], ["O", 0.7194, 0.5313, 0.5096], ["O", 0.0258, 0.1051, 0.4853], ["B", 0.029, 0.2463, 0.2749], ["O", 0.7764, 0.331, 0.8888], ["O", 0.0358, 0.6805, 0.1797], ["O", 0.0468, 0.0963, 0.6777], ["Al", 0.906, 0.6767, 0.7449], ["O", 0.2644, 0.761, 0.6045], ["O", 0.2788, 0.665, 0.4439], ["B", 0.9344, 0.7244, 0.4521], ["O", 0.8844, 0.6264, 0.4748], ["B", 0.5467, 0.6928, 0.5939], ["O", 0.605, 0.7011, 0.0946], ["O", 0.6476, 0.6364, 0.3618], ["B", 0.056, 0.4031, 0.415], ["O", 0.3257, 0.9167, 0.6997], ["O", 0.8173, 0.5998, 0.6547], ["B", 0.4386, 0.1584, 0.8323], ["B", 0.7154, 0.4099, 0.2596], ["O", 0.7466, 0.3033, 0.2576], ["O", 0.1152, 0.4945, 0.4093]]}, "structure_after_r2scan": {"lattice_angstrom": [[12.178, 0.028, -0.183], [0.028, 12.455, 0.35], [-0.183, 0.35, 12.519]], "sites_fractional": [["B", 0.5371, 0.7526, 0.0666], ["B", 0.0986, 0.5865, 0.8289], ["B", 0.8157, 0.2527, 0.9491], ["O", 0.3763, 0.0596, 0.7631], ["O", 0.6414, 0.1879, 0.3975], ["B", 0.4145, 0.8044, 0.916], ["Al", 0.1311, 0.3709, 0.0896], ["O", 0.9885, 0.1678, 0.3097], ["B", 0.3026, 0.6877, 0.337], ["O", 0.9701, 0.3957, 0.4838], ["O", 0.4628, 0.0522, 0.2339], ["B", 0.3642, 0.0012, 0.2563], ["O", 0.6664, 0.0165, 0.9727], ["O", 0.34, 0.4133, 0.8192], ["B", 0.0347, 0.5664, 0.1455], ["O", 0.016, 0.9272, 0.0903], ["B", 0.7262, 0.6942, 0.0577], ["O", 0.3071, 0.7712, 0.9138], ["O", 0.7009, 0.328, 0.7156], ["O", 0.86, 0.8302, 0.4457], ["O", 0.0301, 0.2401, 0.8155], ["O", 0.8727, 0.3512, 0.6409], ["B", 0.2603, 0.6775, 0.8871], ["B", 0.6583, 0.2266, 0.2951], ["B", 0.0398, 0.8727, 0.6605], ["O", 0.9718, 0.7919, 0.6842], ["O", 0.4062, 0.2416, 0.8038], ["B", 0.6137, 0.7288, 0.4123], ["O", 0.9452, 0.9933, 0.3743], ["B", 0.8333, 0.546, 0.1607], ["O", 0.2181, 0.2622, 0.8337], ["O", 0.7899, 0.0029, 0.4757], ["B", 0.2463, 0.0707, 0.114], ["O", 0.6725, 0.1071, 0.5711], ["O", 0.0981, 0.3214, 0.9685], ["O", 0.1481, 0.6734, 0.8755], ["B", 0.2748, 0.4994, 0.8315], ["O", 0.0541, 0.293, 0.6302], ["O", 0.8129, 0.6282, 0.0854], ["O", 0.1972, 0.685, 0.2826], ["O", 0.728, 0.2852, 0.5342], ["O", 0.7896, 0.151, 0.9228], ["B", 0.324, 0.7147, 0.5413], ["B", 0.9658, 0.3464, 0.5828], ["O", 0.8443, 0.0051, 0.0499], ["O", 0.3689, 0.9033, 0.3049], ["B", 0.9786, 0.0949, 0.3952], ["B", 0.6805, 0.1952, 0.4998], ["B", 0.8015, 0.6012, 0.5458], ["B", 0.1407, 0.7313, 0.1877], ["Al", 0.4708, 0.8147, 0.2675], ["Al", 0.1262, 0.6425, 0.4077], ["B", 0.382, 0.9509, 0.7796], ["O", 0.1636, 0.4982, 0.8095], ["O", 0.0047, 0.9559, 0.5896], ["O", 0.419, 0.2372, 0.1821], ["O", 0.7837, 0.7037, 0.8194], ["O", 0.1932, 0.9967, 0.0548], ["O", 0.6908, 0.4894, 0.8056], ["O", 0.6618, 0.4428, 0.3652], ["B", 0.9646, 0.2193, 0.0912], ["O", 0.7765, 0.8918, 0.8325], ["O", 0.1753, 0.8267, 0.1475], ["B", 0.3178, 0.2466, 0.1329], ["B", 0.8686, 0.939, 0.4356], ["O", 0.0269, 0.2845, 0.1641], ["O", 0.7528, 0.4884, 0.2066], ["O", 0.9997, 0.1165, 0.0887], ["B", 0.0359, 0.2159, 0.7113], ["B", 0.1279, 0.9173, 0.0971], ["O", 0.0686, 0.346, 0.3323], ["B", 0.1165, 0.2797, 0.8748], ["B", 0.7316, 0.0151, 0.5654], ["O", 0.6299, 0.0125, 0.783], ["O", 0.5152, 0.1099, 0.8911], ["O", 0.1466, 0.8793, 0.7003], ["O", 0.6177, 0.7305, 0.5234], ["O", 0.8801, 0.2701, 0.04], ["B", 0.6732, 0.5368, 0.4144], ["O", 0.7451, 0.7794, 0.9849], ["B", 0.7685, 0.0578, 0.984], ["O", 0.5864, 0.8146, 0.3502], ["B", 0.3184, 0.3055, 0.8191], ["B", 0.4911, 0.1558, 0.209], ["O", 0.9924, 0.589, 0.7991], ["B", 0.9527, 0.0181, 0.0739], ["B", 0.6027, 0.0443, 0.8831], ["O", 0.7436, 0.9427, 0.6515], ["O", 0.4991, 0.7457, 0.9624], ["B", 0.7154, 0.9501, 0.7554], ["O", 0.5997, 0.1845, 0.2142], ["O", 0.2646, 0.0479, 0.2225], ["B", 0.7651, 0.3211, 0.63], ["Al", 0.6924, 0.6138, 0.7457], ["O", 0.5708, 0.6711, 0.6968], ["B", 0.2451, 0.8446, 0.6693], ["O", 0.4353, 0.9035, 0.8677], ["B", 0.7671, 0.7926, 0.8818], ["O", 0.2574, 0.3347, 0.1435], ["O", 0.9406, 0.5229, 0.1882], ["O", 0.3994, 0.693, 0.3008], ["O", 0.4305, 0.7013, 0.559], ["B", 0.7229, 0.3863, 0.8053], ["O", 0.3241, 0.591, 0.8653], ["O", 0.2787, 0.1656, 0.068], ["B", 0.0111, 0.0647, 0.5909], ["O", 0.4878, 0.8173, 0.1315], ["O", 0.1083, 0.5061, 0.1001], ["O", 0.0332, 0.7399, 0.4294], ["O", 0.7235, 0.5309, 0.5153], ["O", 0.0023, 0.1265, 0.4962], ["B", 0.027, 0.2652, 0.2773], ["O", 0.7768, 0.3417, 0.8949], ["O", 0.0535, 0.6758, 0.1553], ["O", 0.0195, 0.1109, 0.6869], ["Al", 0.9062, 0.6842, 0.7404], ["O", 0.2468, 0.7629, 0.598], ["O", 0.2714, 0.6704, 0.4475], ["B", 0.9252, 0.7409, 0.4512], ["O", 0.8751, 0.6439, 0.4768], ["B", 0.5404, 0.7021, 0.5958], ["O", 0.6261, 0.6869, 0.1], ["O", 0.6371, 0.6315, 0.3682], ["B", 0.0497, 0.4167, 0.4108], ["O", 0.3413, 0.8859, 0.7029], ["O", 0.8082, 0.6212, 0.6531], ["B", 0.4313, 0.1357, 0.8191], ["B", 0.7177, 0.412, 0.2791], ["O", 0.7333, 0.3052, 0.266], ["O", 0.1068, 0.509, 0.411]]}, "run_times": ["r²SCAN and HSE06 on the channel's crystal in our DFT code (8 atoms): 44 s on 16 vCPUs (Intel Xeon).", "melt, quench and vibrations of the glass with PET-MAD, 6 runs (130 atoms): 1,109 to 1,446 s each on 4 vCPUs (Intel Xeon).", "r²SCAN relaxation of the glass in our DFT code, 6 runs (130 atoms): 233 to 2,054 s each on 16 vCPUs (AMD EPYC, Intel Xeon).", "levels of the glass in our DFT code, once with HSE06 and twice with dielectric-dependent PBE0, 6 runs (130 atoms): 219 to 491 s each on 16 vCPUs (AMD EPYC, Intel Xeon).", "melt and quench of the insulator on the channel with PET-MAD, 10 runs (264 atoms): 1,497 to 3,263 s each on 16 vCPUs (AMD EPYC).", "r²SCAN relaxation of the stack in our DFT code, 10 runs (264 atoms): 320 to 585 s each on 16 vCPUs (AMD EPYC, Intel Xeon)."]}